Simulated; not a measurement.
{"formula": "CuSeS", "space_group": "P2/m", "property": "optical response and colour of a metal", "method": {"name": "r²SCAN", "program": "dft", "known_error": "In our tests on 21 metals, its reflectance near 633 nm missed the measured one by 4 percentage points in the median, but by 19 to 28 in copper, TiN and AuAl₂, and in an earlier test by 38 in VN."}, "notes": ["The spectrum is that of independent particles, without local fields or spin–orbit coupling. The free electrons' damping isn't calculated, but taken as 0.1 eV. The transitions between bands are smeared by 0.1 eV, and their lifetimes, which would smooth peaks and dips, are left out.", "A reflectance is a flat surface's at normal incidence, and the colour is that of its mirror reflection in daylight. They and ε are means over polarisations. The film is free-standing and has that mean ε, and the sunlight is AM1.5G. The sphere is far smaller than the wavelength, and a value for a range is a mean over photon energy. The dip is the lowest clear local minimum from 390 to 750 nm, and its place is only rough.", "r²SCAN puts the filled d bands of Cu too high, so any transitions from them begin too low, in a true metal by some tenths of an eV.", "The lowest plasmon is taken as the first energy at which ε₁ rises through zero with an ε₂ under 2, or under 5 if that zero is sharp. The strongest peak of energy loss can lie far higher. Over 8 eV ε₁ often grazes zero, so the plasmon can be many eV wide, and another zero could have counted. Its energy hasn't been tested against measurement."], "structure": {"cell": {"a": 4.843, "b": 3.679, "c": 6.088, "beta": 90.13}, "sites": [["Cu", "1a", 0, 0, 0], ["Cu", "1h", 0.5, 0.5, 0.5], ["Se", "2m", 0.1879, 0, 0.383], ["S", "2n", 0.3289, 0.5, 0.9013]], "relaxed_in": "r²SCAN", "starting_structure": "a calculated one from the Open Quantum Materials Database"}, "values": {"unscreened_plasma_energy_of_free_electrons_eV": 4.67, "least_unscreened_plasma_energy_over_polarisations_eV": 4.05, "polarisation_of_plasmon_and_onset": "in the direction in which the crystal conducts best", "lowest_plasmon_eV": 19.49, "interband_onset_eV": null, "reflectance_percent": {"450 nm": 27, "550 nm": 18, "633 nm": 23, "650 nm": 26}, "permittivity_at_633_nm": {"ε1": 1.3, "ε2": 2.8}, "dip_in_reflectance": {"wavelength_nm": 580, "reflectance_percent": 17}, "interband_ε2": {"0.5 eV": 16, "0.75 eV": 17, "1 eV": 10, "1.25 eV": 5.6, "1.5 eV": 3.7, "2 eV": 2.6, "3 eV": 7.8, "5 eV": 6.1}, "colour_CIELAB": {"L*": 51, "a*": 8, "b*": -13, "C*": 15}, "sunlight_absorbed_by_an_opaque_piece_percent": 52, "daylight_through_a_10_nm_film_percent": 69, "width_of_hyperbolic_range_eV": 0.0, "absorption_of_a_small_sphere_in_water_um2_per_um3": {"400 to 700 nm": 18, "700 to 1350 nm": 20}, "mean_interband_ε2_from_800_to_2500_nm": 11}, "ground_state": {"method": "r²SCAN", "program": "dft", "energy_above_hull_meV_per_atom": 56, "magnetic_order": "none"}, "notes_on_the_results": {"notes": ["The free electrons' plasma energy is 4.67 eV (5.2 along a, 4.6 along b and 4.0 along c). The plasmon is given for light polarised in the direction in which the crystal conducts best. That polarisation's ε₁ first rises through zero at 1.80 eV, but with an ε₂ of 3.3 that is too damped to count as a plasmon. With such a loss a zero counts only if its width is under a fifth of its energy, and this one's width is 0.45 eV. The lowest zero that is sharp, or has little loss, is the plasmon at 19.49 eV.", "Up to 8 eV, the mean ε₂ of the transitions between bands has local peaks of 8.0 at 3.1 eV and 8.3 at 6.8 eV. For light polarised in the direction in which the crystal conducts best, the ε₂ of the transitions between bands is already over 1 at 0.3 eV, the lowest energy that is looked at, so no onset is given. A clear window, in which it stays under 1 just above the plasmon, is looked for only where the plasmon lies under 5 eV.", "At 633 nm, by axis, ε is −0.78 + 2.0i along b, 0.85 + 2.7i at 43° from a and 4.0 + 3.8i at 43° from c. Depending on the polarisation, the reflectance runs from 17 to 31%, a contrast of 14 points.", "Between 0.5 and 5 eV, a small sphere of it in water absorbs with its most prominent peak at 1.73 eV, where its cross-section for each volume is 46 μm² per μm³ and ε is −3.5 + 2.7i for the polarisation that absorbs most. The sphere's plasmon needs ε₁ near −3.5 and a small ε₂.", "From 6.79 eV to 8 eV, the highest that is looked at, ε₁ is negative for one polarisation and positive for another, and that is the widest of several such stretches. But to count as hyperbolic it has to be larger in size than ε₂ in both, and no such range is 0.05 eV wide. Within that stretch it comes nearest at 7.99 eV, where ε is −2.4 + 7.6i at 15° from a and 2.0 + 5.4i along b."]}, "run_times": {"this_property": ["r²SCAN single point with independent-particle optics (6 atoms, 540 k-points, 270-point k-mesh for the optics, 75 bands, k·p interpolation between the k-points): 2.3 min on 4 vCPUs (Intel Xeon)."]}}